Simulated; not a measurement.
{"formula": "Tl3ScU2Se6", "space_group": "C2/m", "property": "altermagnetism and spin splitting", "method": {"name": "r²SCAN+rVV10", "program": "dft", "known_error": "Its classing of a given order agreed with a second analysis for all 137 antiferromagnets in our tests, so it is as sure as the calculated order and structure."}, "notes": ["These values belong to the calculated collinear order, which may well not be the real one, and another order would have others.", "The values leave out spin–orbit coupling.", "The remaining notes are on the crystal's structure and ground state.", "A partly filled 5f shell has several states in r²SCAN, and a calculation can end in one that is up to 0.1 eV per atom above the lowest, with another gap and another ranking of the magnetic orders.", "The moments on uranium are the spins alone, without the orbital moment, which opposes the spin and is usually as large or larger. The real moments on uranium, and their order, may be quite different, or they may vanish.", "r²SCAN puts the filled 5f levels of uranium too high and the empty ones too low, so the real gap may be much wider than r²SCAN's.", "With spin–orbit coupling a gap in r²SCAN+rVV10 is usually too narrow, so it needn't be nearer the real one than the gap without.", "r²SCAN+rVV10 can choose the wrong magnetic order, or give one to a crystal that really has none."], "caution": "The crystal's structure or ground state is in some doubt; see the notes after the results.", "structure": {"cell": {"a": 7.18, "b": 12.404, "c": 8.065, "beta": 107.21}, "sites": [["Tl", "2a", 0, 0, 0], ["Tl", "4g", 0, 0.3286, 0], ["Sc", "2d", 0, 0.5, 0.5], ["U", "4h", 0, 0.1656, 0.5], ["Se", "4i", 0.2548, 0, 0.7099], ["Se", "8j", 0.2253, 0.3424, 0.704]], "relaxed_in": "r²SCAN+rVV10", "starting_structure": "a calculated one from the Alexandria database"}, "values": {"is_altermagnet": false, "largest_spin_moment_within_a_sphere_μB": 2.58}, "ground_state": {"method": "r²SCAN+rVV10", "program": "dft", "energy_above_hull_meV_per_atom": 20, "magnetic_order": "antiferromagnetic"}, "notes_on_the_results": {"notes": ["In the calculated order, spins are parallel out to 4.11 Å, and opposed in half of the U–U pairs at 4.16 Å. The real crystal's pattern can be another.", "It isn't an altermagnet, since a translation takes one spin's atoms to the other's, which makes the two spins' bands the same at every k-point. None of the orders that were searched is one.", "The remaining notes are on the crystal's structure and ground state.", "The ground state's band edges weren't searched for again with spin–orbit coupling, so its gap with that may be too wide."]}}